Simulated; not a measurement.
{"formula": "LaPaV2O8", "space_group": "I-4", "property": "relaxed structure and formation energy", "method": {"name": "r²SCAN", "program": "dft", "known_error": "On compounds of Pa to Cm in our tests, with or without rVV10, it missed over 50 measured formation enthalpies by 0.07 to 0.08 eV per atom and 147 volumes by 2.2% on average. Its competing phases and elements may have used any of our builds. Put on one zero, their energies agreed within 0.13 meV per atom in nine of ten, but about one magnetic run in fifty ended in another state."}, "notes": ["A learned potential took the relaxation's first steps, and DFT finished it. No distortion of lower symmetry was looked for, except any that an order of spins or orbitals brings, so the crystal may be unstable against one.", "The values with spin–orbit coupling rest on a further run, with no atom moved and the spins started along c. All the others leave it out. With Pa to Cm we haven't tested the coupling's effect on the formation energy against measurement, and it can differ much between functionals and between programs.", "The hull is built from a list of measured and predicted phases of these elements, in the same method. Most of those were relaxed by a learned potential and then loosely by DFT, which in a few left the potential's cell as it was.", "In our tests the cohesive energies of 22 transition metals missed by 0.4 eV per atom on average, and a compound carries its elements' errors in proportion.", "In our tests the cohesive energies of Th to Cm missed by up to 1 eV per atom.", "A label such as V1 counts that element's sites, in the structure's order.", "Our list of phases has no other structure of this formula, so none was compared.", "Few compounds of Pa have been made, so a missing competing phase is likelier than usual.", "Protactinium has no stable isotope, so this crystal is radioactive.", "r²SCAN can choose the wrong magnetic order, or give one to a crystal that really has none."], "caution": "Some of these results are doubtful; see the notes after them.", "structure": {"cell": {"a": 5.163, "c": 11.561}, "sites": [["La", "2a", 0, 0, 0], ["Pa", "2c", 0, 0.5, 0.25], ["V", "2b", 0, 0, 0.5], ["V", "2d", 0, 0.5, 0.75], ["O", "8g", 0.15, 0.2367, 0.419], ["O", "8g", 0.1783, 0.777, 0.8215]], "relaxed_in": "r²SCAN", "before_relaxation": {"source": "a calculated one from the Alexandria database", "space_group": "I-4", "cell": {"a": 5.231, "c": 11.598}, "sites": [["La", "2a", 0, 0, 0], ["Pa", "2c", 0, 0.5, 0.25], ["V", "2b", 0, 0, 0.5], ["V", "2d", 0, 0.5, 0.75], ["O", "8g", 0.1591, 0.2332, 0.4179], ["O", "8g", 0.1856, 0.7828, 0.8232]]}}, "values": {"formation_energy_eV_per_atom": -3.233, "energy_above_hull_meV_per_atom": 96, "cohesive_energy_eV_per_atom": 6.76, "band_gap_eV": 0.11, "gap_is_direct": false, "least_direct_gap_eV": 0.24, "density_g_per_cm3": 6.46, "volume_Å3_per_atom": 12.84, "magnetic_order": "ferromagnetic", "kind_of_order_is_decided_in_this_method": true, "net_moment_μB_per_formula_unit": 2.0, "formation_energy_with_spin_orbit_eV_per_atom": -3.24, "band_gap_with_spin_orbit_eV": 0.11, "dimensions_of_bonding": 3, "is_polar": false, "nearest_neighbours_Å": {"V–O": 1.72, "Pa–O": 2.18, "La–O": 2.45}, "neighbours": {"La": "8 O (4 at 2.45 and 4 at 2.54 Å) [LaO₈ triangular dodecahedron]", "Pa": "8 O (4 at 2.18 and 4 at 2.50 Å) [PaO₈ triangular dodecahedron]", "V1": "4 O at 1.72 Å [VO₄ tetrahedron, angles 107 to 114°]", "V2": "4 O at 1.89 Å [VO₄, with angles of 101 and 128°]", "O1": "1 V at 1.72 Å, 1 La at 2.45 Å and 1 Pa at 2.50 Å", "O2": "1 V at 1.89 Å, 1 Pa at 2.18 Å and 1 La at 2.54 Å"}, "shortest_distances_of_other_pairs_Å": {"La–V": 3.65, "Pa–V": 3.65, "La–Pa": 3.88, "V–V": 3.88}, "lowest_mixture_of_other_formulas": [{"formula": "LaVO4", "space_group": "I4_1/amd", "share_of_atoms": 0.5, "formation_energy_eV_per_atom": -3.287, "structure_is_from": "the Materials Project"}, {"formula": "PaVO4", "space_group": "P2/c", "share_of_atoms": 0.5, "formation_energy_eV_per_atom": -3.371, "structure_is_from": "our own calculations"}], "energy_above_that_mixture_meV_per_atom": 96}, "notes_on_the_results": {"notes": ["Through its 8 O, La shares edges with 4 Pa, and corners with 8 V. Through its 8 O, Pa shares edges with 4 La, and corners with 8 V. Through its 4 O, each V shares corners with 4 La and 4 Pa.", "The formation energy is relative to double hcp La, tetragonal Pa, bcc V and O₂ molecules.", "The LaVO₄ in the mixture lies 10 meV per atom below a measured form, which is in space group P2_1/c (COD 2300278).", "The band gap is indirect, from a point near k = (0.43, 0.01, 0.03) to a point near k = (0, 0, 0.4). Both edges of the gap belong to the majority spin. The least direct gap within one spin lies at a point near k = (0.36, 0.02, 0). Here k is in the reciprocal axes of the conventional cell.", "Spin–orbit coupling changes the gap by at most a third, and on average narrows the direct gaps by under a third of the least one, so the bands are taken not to be inverted by it.", "Without a U, the gap in r²SCAN of a compound with moments on an open d shell can be several times too narrow."]}, "run_times": {"relaxation_and_ground_state": ["The learned potential PET-OMat, first guess at the structure, which DFT may not use (12 atoms): 12 s on 4 vCPUs (AMD EPYC).", "r²SCAN single point, 6 runs (12 atoms): from 16 s (128 k-points, light settings) to 44 s (245 k-points, spin-polarised) on 4 vCPUs (Intel Xeon), summing to 3.0 min.", "r²SCAN single point, 8 runs: from 15 s (12 atoms, 600 k-points) to 5.4 min (48 atoms, 128 k-points, spin-polarised) on 16 vCPUs (Intel Xeon), summing to 9.5 min.", "r²SCAN relaxation, 2 runs (12 atoms): 10 s (245 k-points, 2 steps) and 25 s (128 k-points, spin-polarised, 7 steps) on 16 vCPUs (Intel Xeon).", "r²SCAN relaxation (12 atoms, 128 k-points, 7 steps): 33 s on 4 vCPUs (Intel Xeon).", "r²SCAN single point with band energies, 2 runs (12 atoms, 8×8×8 k-mesh, spin-polarised): 24 s (bands at 39 k-points) and 40 s (bands at 145 k-points) on 16 vCPUs (Intel Xeon).", "r²SCAN single point with band energies (12 atoms, 75 k-points, bands at 15 k-points, spin-polarised): 28 s on 4 vCPUs (Intel Xeon).", "r²SCAN+SOC single point with band energies, 2 runs (12 atoms, 75 k-points): 16 s (bands at 15 k-points) and 34 s (with a search for the band edges over many further k-points) on 16 vCPUs (Intel Xeon).", "Together these used 3.5 vCPU-hours."]}}